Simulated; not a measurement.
{"formula": "SrHfN2", "space_group": "R-3m", "property": "point defect", "of": {"defect": "N vacancy"}, "method": {"name": "DD-RSH-CAM supercell at one k-point, with the atoms held where r²SCAN left them after a search in PBEsol, and corrected for its size", "program": "VASP 6.6.1, with our DFT code for the band gap and the permittivities, our DFT code for the step to the valence-band top, and pydefect 0.10.1 for the correction", "known_error": "Seven anion vacancies' levels were 0.2 eV from measured ones on average. Any check of this hybrid's levels against measurement, here or in the notes, used r²SCAN's step from the supercell's highest filled level to the valence-band top. None was repeated with the hybrid's own step, which is used here. That step is calculated in our DFT code, and is taken to be the same in VASP."}, "notes": ["Charges from +3 to +1 were calculated, in a supercell of 64 atoms whose images lie 9.7 Å apart. There, at one mean-value k-point, away from Γ, VASP relaxed five defect structures with PBEsol, and then, with r²SCAN, the best at each charge that the defect held. A relaxation stops, often at its first step in the second functional, once it is predicted to gain under 4 meV more in the first or 8 meV in the second, and that gain is counted. One that runs out of steps may have up to 50 meV left. The size correction (after Kumagai and Oba) uses a static permittivity of 39 to 143 by axis.", "The remaining notes are on the crystal's structure and ground state.", "A real form can lie above another if it is made at high pressure or temperature. DFT can also misrank two forms, as r²SCAN puts rutile above anatase, and hcp Co above bcc."], "caution": "Some of these results are doubtful; see the notes after them.", "structure": {"cell": {"a": 3.341, "c": 17.712}, "sites": [["Sr", "3a", 0, 0, 0], ["Hf", "3b", 0, 0, 0.5], ["N", "6c", 0, 0, 0.2328]], "relaxed_in": "r²SCAN", "starting_structure": "a calculated one from the Materials Project"}, "values": {"host_band_gap_eV": 1.27, "stable_charges": null, "transition_levels": [{"charges": "+3/+2", "above_valence_band_eV": 0.6, "below_conduction_band_eV": 0.67}, {"charges": "+2/+1", "above_valence_band_eV": null, "below_conduction_band_eV": null}, {"charges": "+1/0", "above_valence_band_eV": null, "below_conduction_band_eV": null}]}, "ground_state": {"method": "r²SCAN", "program": "our DFT code", "energy_above_hull_meV_per_atom": 17, "magnetic_order": "none"}, "notes_on_the_results": {"notes": ["VASP then ran DD-RSH-CAM on three of the defect's structures and on the perfect cell, with the atoms held. Those are the states that were stable in r²SCAN or might become so, and the hybrid hasn't tested any other charge. The valence-band top is the perfect cell's highest level, moved by DD-RSH-CAM's own step from its k-point to the true top, and the gap of 1.3 eV is DD-RSH-CAM's by our DFT code. These values leave out spin–orbit coupling, which narrows the ground state's gap by 0.04 eV. The step from the perfect cell's highest filled level to the valence-band top is 0.46 eV, by two DD-RSH-CAM runs in our DFT code on r²SCAN's structures: the perfect supercell at its one k-point, and the crystal's own cell on a k-mesh. Having only one k-point shifts that level, usually downwards through the exact exchange, and counting the step from it cancels that error. DD-RSH-CAM's share of exact exchange falls from 100% at short range to 12% at long range, which is the inverse of the crystal's electronic permittivity, and is half way between at 0.3 Å. Where a band edge is made of d levels whose shell isn't full, DD-RSH-CAM's gap can be far too wide: by 1 to 3 eV in the monoxides from MnO to NiO (Liu et al., 2020, J. Phys.: Condens. Matter 32, 015502). In our tests it is 0.7 eV too wide in TiO₂, whose shell is empty, and in LiCoO₂, whose cobalt has no moment, it is 6.5 eV where HSE06 gives 4.2.", "As the Fermi level rises through the gap, the defect's charge seems to go from +3 to +2, then +1, then 0. (+3/+2) lies 0.60 eV above the valence-band top and 0.67 eV below the conduction-band bottom. (+2/+1) isn't settled: at a charge of +1, a further electron may well be held like the one before it, but this method can't show by how much. (+1/0) isn't settled: at a charge of +1, a further electron may well be held like the one before it, but this method can't show by how much. It isn't known whether the defect can turn negative.", "Counting from the valence-band top, the study from r²SCAN's energies, in HSE06's gap of 1.2 eV, has (+3/+2) at 0.55 eV; (+2/+1) not settled; (+1/0) not settled. That puts (+3/+2) 0.63 eV below HSE06's conduction-band bottom. Not all of that study's levels are settled.", "At a charge of +3, its 3 nearest Hf (at first 2.26 Å away) move about 0.25 Å outwards, and its 3 nearest Sr (at first 2.63 Å away) move about 0.1 Å outwards. At a charge of +2, with one unpaired electron and 65% of the atoms' spin on three Hf and three Sr, its 3 nearest Hf (at first 2.26 Å away) move about 0.2 Å outwards, and its 3 nearest Sr (at first 2.63 Å away) move about 0.05 Å outwards.", "These further numbers aren't settled. By DD-RSH-CAM's own states, at +3, +2 and +1, (+2/+1) lies 0.31 eV inside the conduction band.", "The remaining notes are on the crystal's structure and ground state.", "The crystal lies 17 meV per atom above another structure of this formula, one from the Materials Project in space group P4/nmm.", "At its size, the gap in r²SCAN is typically 20 to 40% too narrow, by our tests, and can be under half the real one."]}, "run_times": {"this_property": ["Our DFT code, r²SCAN DFPT permittivity and Born charges with their ground state (4 atoms, 400 k-points, 1,350-point k-mesh for the density and further k-points of its own for the field's response): 62 s on 4 vCPUs (AMD EPYC).", "Our DFT code, RPA@r²SCAN dielectric matrix at one q-point with its ground state (4 atoms, 16 k-points, 512 empty bands, 150 eV screening cutoff): 5 s on 4 vCPUs (AMD EPYC).", "Our DFT code, DD-RSH-CAM single point (4 atoms, 256 k-points): 23 s on 16 vCPUs (AMD EPYC).", "Our DFT code, r²SCAN single point (4 atoms, 196 k-points): 7 s on 4 vCPUs (Intel Xeon).", "Our DFT code, HSE06 single point (4 atoms, 256 k-points): 21 s on 16 vCPUs (AMD EPYC).", "Our DFT code, r²SCAN single point with band energies (4 atoms, 432 k-points, bands at 4 k-points): 10 s on 4 vCPUs (Intel Xeon).", "Our DFT code, r²SCAN DFPT Γ-point phonons, permittivity and Born charges with their ground state (4 atoms, 400 k-points, 1,350-point k-mesh for the density and further k-points of its own for the field's response): 3.5 min on 4 vCPUs (AMD EPYC).", "pydefect, finite-size charge corrections, 11 runs: 2 to 3 s each on 4 vCPUs, summing to 26 s.", "Our DFT code, DD-RSH-CAM single point of the perfect supercell for the step to the valence-band top (64 atoms, 1 k-point): 52 s on 16 vCPUs (Intel Xeon).", "Our DFT code, DD-RSH-CAM single point with band edges for the step to the valence-band top (4 atoms, 405 k-points): 33 s on 16 vCPUs (Intel Xeon).", "Its runs, timed or not, include those on the perfect crystal, and the semilocal search for the defect's structures."]}}